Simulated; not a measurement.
{"material": "amorphous Zn₅₈Ga₃₂Si₁₀ oxide", "family": "amorphous oxide semiconductors", "design": {"base": "Zn", "second": "Si", "second_percent": 10, "third": "Ga", "third_percent": 32, "fourth": null, "fourth_percent": 0}, "nominal_atomic_percent": {"Ga": 14.16, "O": 55.75, "Si": 4.42, "Zn": 25.66}, "method": "One cell of this glass, which learned potentials quenched from the melt and DFT then relaxed. One cell's values scatter about the glass's. Springs kept the hot anions from pairing. So fast a quench leaves more disorder than a real glass has, and the composition may really crystallise or unmix. VASP then calculated the cells in r²SCAN+rVV10 at one k-point, without spin. A cell counts as relaxed if no force is over 0.15 eV/Å. A learned potential proposes how the ions follow a strain or a field, and directions in which it slides are pinned. That can leave one cell's modulus a fifth too high. The moduli are Voigt's averages, an upper bound. Neighbours are counted within 1.32 times the cation's usual distance to its three nearest anions, and their means are over the cations. The mean bond length averages each kind of bond's median. The formation energy is from the elements' crystals and molecules, whose runs had their own cutoff and k-meshes, with no correction. The electrons' responses are plain r²SCAN's. The spectrum is of independent electrons on a finer mesh, with the empty bands raised by HSE06's shift. Tauc's line is fitted where α is 30,000 to 200,000 per cm, and no gap is given where it ends well below the cells' lowest transitions. The index is at 633 nm, from ε∞ in a finite field, with that spectrum's dispersion.", "check_against_measurements": {"summary": "Against measurements on dense films and bulk glasses of oxides and oxynitrides, this method's mean error, and its root-mean-square error in a change, were: density 1% low and 5% (45 cases); Young's modulus 18% low and 21% (29 cases); index 1% high and 3% (34 cases); dielectric constant κ 3% low and 37% (76 cases); Tauc gap 13% low and 23% (31 cases, and 1 with no value). Over amorphous materials of all sorts, they were 1% high and 2% for 50 bond lengths, and 1% high and 13% for 53 coordination numbers. No formation energy or thermal conductivity was compared.", "properties": {"density": {"bar": "met", "least_change_taken_as_resolved": "12%"}, "Young's modulus": {"bar": "missed, with an error in a change of 21% (23% among films), against a bar of 11% and 64% for predicting no change", "least_change_taken_as_resolved": "26%"}, "refractive index": {"bar": "missed, with an error in a change of 4.1% among films, against a bar of 3.5% and 19% for predicting no change", "least_change_taken_as_resolved": "7%"}, "dielectric constant κ": {"bar": "missed, with an error in a change of 37% (45% among films), against a bar of 15% and 90% for predicting no change", "least_change_taken_as_resolved": "57%"}, "mean bond length": {"bar": "missed, with an error in a change of 2.7% among films, against a bar of 2% and 22% for predicting no change", "least_change_taken_as_resolved": "4%"}, "mean coordination number": {"bar": "missed, with an error in a change of 13% (15% among films), against a bar of 10% and 69% for predicting no change", "least_change_taken_as_resolved": "17%"}}}, "atoms_in_the_cell": {"Ga": 14, "O": 54, "Si": 4, "Zn": 25}, "density_g_per_cm3": 5.11, "youngs_modulus_gpa": 91.316, "mean_coordination": 4.395, "mean_bond_length_angstrom": 1.929, "formation_energy_ev_per_atom": -1.881, "bulk_modulus_gpa": 87.923, "shear_modulus_gpa": 34.41, "failures": [], "structure_from_the_learned_potential": {"cubic_cell_side_angstrom": 10.57, "positions_angstrom": {"Ga": [[4.766, 0.546, 3.891], [0.502, 4.748, 3.085], [1.409, 7.562, 4.504], [10.06, 8.838, 6.264], [3.086, 5.286, 5.675], [5.25, 4.025, 7.996], [8.118, 9.945, 4.072], [4.413, 1.922, 10.289], [7.143, 5.14, 0.285], [6.912, 9.045, 6.924], [1.645, 3.197, 0.445], [9.488, 3.616, 10.256], [0.202, 8.477, 9.411], [4.637, 8.093, 4.622]], "O": [[1.15, 9.233, 5.457], [8.266, 8.516, 2.915], [6.568, 6.898, 0.619], [4.681, 4.855, 4.283], [7.886, 0.992, 2.132], [6.61, 0.211, 4.527], [5.122, 2.246, 3.209], [3.59, 7.024, 9.143], [5.804, 7.073, 3.567], [6.689, 0.214, 7.581], [10.051, 3.323, 3.701], [4.435, 5.342, 7.008], [3.474, 3.281, 0.471], [1.408, 5.537, 4.529], [8.102, 3.72, 0.971], [1.661, 5.114, 7.287], [5.841, 4.818, 9.548], [1.887, 3.679, 2.445], [8.996, 2.659, 8.775], [1.198, 7.232, 10.312], [0.835, 1.802, 5.882], [10.209, 7.785, 7.817], [4.548, 2.393, 8.511], [6.097, 1.622, 0.383], [3.143, 7.186, 5.201], [4.52, 1.125, 5.692], [7.513, 5.281, 4.086], [8.409, 0.3, 10.19], [1.333, 8.241, 2.743], [9.4, 8.253, 0.09], [6.499, 9.596, 0.755], [3.262, 0.476, 10.276], [10.05, 6.067, 2.331], [8.679, 2.278, 5.935], [1.659, 2.116, 8.97], [8.241, 8.867, 5.68], [4.559, 9.361, 3.314], [0.857, 10.2, 9.426], [2.668, 0.775, 3.898], [3.674, 6.172, 1.505], [7.21, 7.851, 8.293], [5.271, 8.447, 6.326], [2.866, 0.033, 7.683], [2.892, 3.412, 5.631], [0.701, 4.589, 10.221], [6.363, 3.324, 6.635], [9.638, 0.447, 4.359], [10.182, 7.242, 5.105], [5.924, 4.69, 2.058], [10.551, 2.368, 0.753], [0.08, 10.52, 1.907], [8.738, 5.465, 9.734], [8.923, 5.155, 6.615], [9.705, 0.101, 7.011]], "Si": [[7.218, 0.47, 0.728], [2.188, 0.56, 9.062], [5.989, 5.451, 3.51], [9.901, 1.192, 5.797]], "Zn": [[4.776, 3.033, 5.077], [10.117, 6.218, 0.398], [1.998, 5.917, 9.026], [2.288, 0.224, 5.821], [8.572, 6.498, 8.037], [9.723, 1.691, 2.593], [2.255, 7.284, 1.358], [4.745, 6.339, 10.476], [8.123, 3.635, 7.466], [6.648, 2.751, 2.061], [1.796, 3.086, 7.291], [1.917, 2.568, 4.148], [3.837, 4.337, 2.128], [8.777, 6.803, 3.79], [8.681, 3.999, 4.89], [10.27, 0.565, 0.121], [9.953, 8.703, 1.927], [6.746, 1.471, 5.956], [1.659, 10.167, 2.906], [8.407, 0.861, 8.358], [0.155, 5.715, 6.285], [7.491, 8.301, 10.152], [4.723, 0.699, 7.552], [6.223, 8.289, 2.121], [4.572, 7.199, 7.595]]}}, "structure_relaxed_by_dft": {"cubic_cell_side_angstrom": 10.524, "positions_angstrom": {"Ga": [[4.689, 0.555, 3.854], [0.48, 4.772, 3.054], [1.413, 7.542, 4.462], [10.016, 8.816, 6.189], [3.074, 5.277, 5.649], [5.216, 3.987, 7.962], [8.045, 9.984, 3.925], [4.411, 1.915, 10.273], [7.127, 5.091, 0.328], [6.895, 9.013, 6.825], [1.67, 3.188, 0.456], [9.475, 3.588, 10.219], [0.192, 8.443, 9.335], [4.603, 8.097, 4.594]], "O": [[1.174, 9.231, 5.402], [8.193, 8.485, 2.847], [6.563, 6.862, 0.614], [4.617, 4.843, 4.23], [7.843, 0.872, 2.194], [6.514, 0.18, 4.551], [5.158, 2.265, 3.251], [3.61, 6.992, 9.125], [5.8, 7.065, 3.586], [6.672, 0.209, 7.548], [10.034, 3.31, 3.695], [4.448, 5.335, 6.975], [3.504, 3.308, 0.483], [1.402, 5.517, 4.508], [8.112, 3.669, 1.022], [1.661, 5.097, 7.259], [5.843, 4.752, 9.516], [1.872, 3.7, 2.42], [8.961, 2.635, 8.74], [1.204, 7.215, 10.246], [0.848, 1.793, 5.879], [10.15, 7.738, 7.743], [4.556, 2.336, 8.479], [6.092, 1.637, 0.441], [3.129, 7.172, 5.19], [4.345, 1.035, 5.673], [7.462, 5.255, 4.117], [8.362, 0.291, 10.176], [1.348, 8.191, 2.694], [9.341, 8.203, 0.052], [6.391, 9.546, 0.698], [3.231, 0.478, 10.312], [9.953, 6.078, 2.311], [8.646, 2.271, 5.93], [1.678, 2.119, 8.961], [8.209, 8.851, 5.569], [4.496, 9.324, 3.235], [0.842, 10.165, 9.395], [2.652, 0.843, 3.757], [3.705, 6.171, 1.544], [7.124, 7.8, 8.211], [5.216, 8.473, 6.296], [2.865, 10.504, 7.707], [2.885, 3.397, 5.615], [0.71, 4.576, 10.183], [6.305, 3.284, 6.559], [9.592, 0.472, 4.339], [10.14, 7.22, 5.057], [5.932, 4.69, 2.049], [0.009, 2.339, 0.771], [0.051, 10.432, 1.913], [8.697, 5.408, 9.69], [8.876, 5.135, 6.583], [9.665, 0.086, 6.994]], "Si": [[7.164, 0.436, 0.75], [2.188, 0.553, 9.062], [5.956, 5.441, 3.509], [9.87, 1.184, 5.786]], "Zn": [[4.751, 3.011, 5.096], [10.078, 6.198, 0.374], [2.015, 5.893, 8.984], [2.358, 0.243, 5.785], [8.511, 6.463, 8.008], [9.725, 1.679, 2.582], [2.298, 7.283, 1.299], [4.744, 6.254, 10.444], [8.076, 3.632, 7.449], [6.657, 2.756, 2.101], [1.795, 3.068, 7.269], [1.853, 2.584, 4.137], [3.815, 4.327, 2.181], [8.664, 6.826, 3.814], [8.641, 3.968, 4.864], [10.22, 0.541, 0.144], [9.919, 8.588, 1.912], [6.747, 1.46, 5.931], [1.671, 10.111, 2.852], [8.376, 0.842, 8.344], [0.154, 5.725, 6.275], [7.434, 8.266, 10.071], [4.714, 0.625, 7.522], [6.14, 8.232, 2.07], [4.612, 7.188, 7.583]]}}, "run_times": ["melt and quench on the learned potential PET-MAD-S 1.6 (with VASP's single points, to correct its pressure), 6 runs (97 to 102 atoms): 1,619 to 3,594 s each on 16 vCPUs (AMD EPYC, Intel Xeon).", "r²SCAN+rVV10 relaxation in VASP, 6 runs (97 to 102 atoms): 528 to 2,236 s each on 16 vCPUs (AMD EPYC, Intel Xeon).", "r²SCAN response to a field in VASP, 4 runs (97 to 102 atoms): 1,710 to 3,221 s each on 16 vCPUs (AMD EPYC, Intel Xeon).", "r²SCAN+rVV10 force constants in VASP, 4 runs (97 to 102 atoms): 1,408 to 2,446 s each on 16 vCPUs (AMD EPYC, Intel Xeon).", "r²SCAN+rVV10 elastic constants in VASP, 6 runs (97 to 102 atoms): 1,789 to 2,337 s each on 16 vCPUs (AMD EPYC, Intel Xeon).", "HSE06 levels in VASP, 4 runs (97 to 102 atoms): 228 to 417 s each on 16 vCPUs (AMD EPYC, Intel Xeon).", "r²SCAN optical spectrum in VASP, 4 runs (97 to 102 atoms): 1,136 to 1,701 s each on 16 vCPUs (AMD EPYC, Intel Xeon)."]}